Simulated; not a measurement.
{"formula": "Mg6Ir11B6", "space_group": "Pmmm", "property": "electric field gradients and quadrupole couplings", "method": {"name": "r²SCAN", "program": "dft", "known_error": "These runs use's own PAW data, which differ from the ground state's."}, "notes": ["The gradients are for atoms at rest. Vzz is the tensor's principal value of largest size. A coupling is the size of eQVzz/h, for the isotope's tabulated quadrupole moment Q (Stone, IAEA, INDC(NDS)-0833, 2021). A site's number counts its element's sites in the structure's order.", "Spin–orbit coupling is left out, which can move the gradients at and beside Ir. In our tests it moved some heavy elements' by next to nothing, and Bi's in Bi₂Se₃ by over half."], "caution": "Some of these results are doubtful; see the notes after them.", "values": {"sites": {"Mg1": {"Vzz_1e21_V_per_m2": -0.13, "asymmetry": 0.01, "isotope": "25Mg", "quadrupole_coupling_size_MHz": 0.63, "highest_NQR_line_MHz": 0.189}, "Mg2": {"Vzz_1e21_V_per_m2": 1.27, "asymmetry": 0.6, "isotope": "25Mg", "quadrupole_coupling_size_MHz": 6.09, "highest_NQR_line_MHz": 1.72}, "Mg3": {"Vzz_1e21_V_per_m2": 0.25, "asymmetry": 0.6, "isotope": "25Mg", "quadrupole_coupling_size_MHz": 1.2, "highest_NQR_line_MHz": 0.34}, "Mg4": {"Vzz_1e21_V_per_m2": 0.92, "asymmetry": 0.87, "isotope": "25Mg", "quadrupole_coupling_size_MHz": 4.43, "highest_NQR_line_MHz": 1.2}, "Ir1": {"Vzz_1e21_V_per_m2": 5.92, "asymmetry": 0.65, "Vzz_axis": "along c", "isotope": "191Ir", "quadrupole_coupling_size_MHz": 117, "highest_NQR_line_MHz": 62.4}, "Ir2": {"Vzz_1e21_V_per_m2": 5.91, "asymmetry": 0.64, "Vzz_axis": "along c", "isotope": "191Ir", "quadrupole_coupling_size_MHz": 117, "highest_NQR_line_MHz": 62.2}, "Ir3": {"Vzz_1e21_V_per_m2": -15.4, "asymmetry": 0.62, "Vzz_axis": "along a", "isotope": "191Ir", "quadrupole_coupling_size_MHz": 304, "highest_NQR_line_MHz": 161}, "Ir4": {"Vzz_1e21_V_per_m2": 9.55, "asymmetry": 0.04, "Vzz_axis": "along b", "isotope": "191Ir", "quadrupole_coupling_size_MHz": 188, "highest_NQR_line_MHz": 94.2}, "B1": {"Vzz_1e21_V_per_m2": -0.14, "asymmetry": 0.9, "isotope": "11B", "quadrupole_coupling_size_MHz": 0.14, "highest_NQR_line_MHz": 0.079}, "B2": {"Vzz_1e21_V_per_m2": 0.34, "asymmetry": 0.51, "isotope": "11B", "quadrupole_coupling_size_MHz": 0.336, "highest_NQR_line_MHz": 0.175}}}, "structure": {"cell": {"a": 2.912, "b": 8.684, "c": 11.512}, "sites": [["Mg", "1a", 0, 0, 0], ["Mg", "1g", 0, 0.5, 0.5], ["Mg", "2m", 0, 0.3476, 0], ["Mg", "2q", 0, 0, 0.2952], ["Ir", "1d", 0.5, 0, 0.5], ["Ir", "2t", 0.5, 0.5, 0.1914], ["Ir", "4v", 0.5, 0.1769, 0.1449], ["Ir", "4v", 0.5, 0.278, 0.3762], ["B", "2n", 0, 0.1911, 0.5], ["B", "4u", 0, 0.3147, 0.2306]], "relaxed_in": "r²SCAN", "starting_structure": "a guess, made by putting other elements into another crystal's structure, and relaxing or resizing it with learned potentials"}, "ground_state": {"method": "r²SCAN", "program": "dft", "energy_above_hull_meV_per_atom": 0, "magnetic_order": "none"}, "notes_on_the_results": {"notes": ["At Ir1, a coarser mesh of k-points changes the gradient by 8%.", "At Ir2, a coarser mesh of k-points changes the gradient by 10%.", "At Ir3, a coarser mesh of k-points changes the gradient by 11%.", "By Löwdin's projections in the DFT code, Ir1's d orbitals hold 8.07 electrons, and dxy + dx²−y² − (dxz + dyz)/2 − dz² is −0.54, with z along the axis of Vzz; Ir3's d orbitals hold 8.29 electrons, and dxy + dx²−y² − (dxz + dyz)/2 − dz² is +0.11, with z along the axis of Vzz; Ir4's d orbitals hold 8.02 electrons, and dxy + dx²−y² − (dxz + dyz)/2 − dz² is −0.36, with z along the axis of Vzz. These counts move charge from anions to cations, so they compare only between sites with like neighbours, and to about 0.03 electron. A positive imbalance makes Vzz more positive, but uneven p orbitals, which aren't counted, often outweigh it.", "The gradient at Ir1, Ir2, Ir3 and Ir4 is less sure than the known error says.", "At Mg1, Mg2, Mg3, Mg4, B1 and B2, a coarser mesh of k-points may change the gradient by up to a quarter, or by 0.04 × 10²¹ V/m² where it is small.", "Where the asymmetry is near 1, Vzz's sign and axis say little."]}, "run_times": {"this_property": ["r²SCAN single point with electric field gradients (23 atoms, 640 k-points): 2.3 min on 4 vCPUs (Intel Xeon).", "r²SCAN single point with electric field gradients on a coarser k-mesh as a check (23 atoms, 288 k-points): 2.4 min on 4 vCPUs (Intel Xeon).", "r²SCAN single point (23 atoms, 288 k-points): 28 s on 16 vCPUs (Intel Xeon).", "Together these used 26 vCPU-minutes."]}}